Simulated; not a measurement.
{"material": "Zn0.67Mg0.33O with uncompensated vacancies on 6.25% of the O sites, stress-free", "wanted": "its permittivity, stiffness and piezoelectric constants", "series": ["Zn0.67Mg0.33O with n uncompensated anion vacancies, in a cell of 48 formula units, stress-free: the number n changes"], "method": "Plane-wave PAW DFT in our DFT code, at 0 K, in a neutral periodic cell of 48 formula units, Zn32Mg16O45, with a smooth cutoff centred at 570 eV (510 in HSE06). Structures were searched with the learned potential PET-MAD, and relaxed on the forces of r²SCAN+rVV10. The cations are in one fixed quasi-random arrangement. Vacancies and guest anions are on the lowest sites that a search of the stress-free phase found. The cell's a and c are relaxed, and it keeps its hexagonal shape. Values in r²SCAN, PBEsol, LDA and HSE06 are each relaxed again in that functional, on its own lattice. Gaps are between the last filled and the first empty level on four k-points that include Γ, after a search for lower electronic states. Optical permittivities and Born charges are by perturbation theory, on k-points that our DFT code refines. The ions' harmonic response, the stiffness and the Berry phases are by finite differences on a shifted 2×2×2 k-mesh, and in HSE06 on those four points.", "definitions": "Permittivities are relative and at fixed strain, stiffnesses are at fixed field, and piezoelectric constants are the proper ones. All are those of one domain, with no part from moving walls, hopping defects or a change of phase. Axis 3 is c, from a cation to the anion that it bonds along c, and the tensors are averaged about it. d33f = e33/C33 and e31f = e31 − e33·C13/C33 are a clamped film's, kt² = e33²/(e33² + ε₀·ε33·C33), and the sound speed is the longitudinal one at open circuit. The effective polar frequency is that at which one vibration with all the Born charges' strength would give the ions' part of the permittivity. The shifts are means along axis 3, for a field or a strain along it, and linearity is tested only there. Coordinations are Hoppe's effective ones.", "known_errors": ["Mean errors of r²SCAN+rVV10 against measurements at room temperature, with marks that were set beforehand: undoped wurtzites' stiffness, 5% on 15 values (mark 10%); undoped wurtzites' piezoelectric constants, 17% on 6 values (mark 20%); undoped wurtzites' static permittivity, 8% on 5 values (mark 15%); d33 in wurtzite alloys other than AlScN, 57% on 4 values (mark 30%), which misses; their gain in d33, 37% on 6 changes with doping (mark 50%); wurtzites' optical permittivity, 12% on 11 values (mark 10%) and 37% on 5 changes with doping (mark 50%), which misses.", "For ZnO and its alloys alone, the sizes were off by these amounts: static permittivity +12 to +18% (2 values); constants e +9 to +43% (3 values); constants d +71 to +122% (2 values); stiffness −19 to +14% (5 values); optical permittivity +13 to +20% (7 values).", "Most alloys' measured values are films' or resonators', and laboratories differ by up to about half, so that error may not all be the method's. Strained films, GaN's piezoelectric constants and hosts other than AlN, GaN and ZnO weren't checked against measurements.", "Against denser k-meshes, in three alloys, the semilocal permittivities, stiffnesses and e33 moved by 0.2% at most, and the shears' e by under 2%.", "In 8 polar cells VASP, along our DFT code's patterns of shifts, differed on average by 12.6% in the ions' part of ε33, 1.2% in e33 and 0.3% in C33.", "In 12 nitride alloys, the standard deviation between two or three quasi-random arrangements was 0 to 8% in e33, 1 to 12% in d33f and 0 to 5% in ε33."], "phases": {"wurtzite": {"static_permittivity_33": {"r²SCAN+rVV10": 9.16, "r²SCAN": 9.31, "PBEsol": 9.94, "LDA": 9.32, "HSE06": 9.25}, "static_permittivity_11": {"r²SCAN+rVV10": 8.12, "r²SCAN": 8.27, "PBEsol": 8.86, "LDA": 8.34, "HSE06": 8.15}, "optical_permittivity_33": {"r²SCAN+rVV10": 4.06, "r²SCAN": 4.05, "PBEsol": 4.5, "LDA": 4.4, "HSE06": 3.78}, "optical_permittivity_11": {"r²SCAN+rVV10": 3.96, "r²SCAN": 3.94, "PBEsol": 4.38, "LDA": 4.27, "HSE06": 3.68}, "e33_C_per_m2": {"r²SCAN+rVV10": 1.37, "r²SCAN": 1.29, "PBEsol": 1.31, "LDA": 1.4, "HSE06": 1.17}, "e31_C_per_m2": {"r²SCAN+rVV10": -0.55, "r²SCAN": -0.52, "PBEsol": -0.53, "LDA": -0.57, "HSE06": -0.48}, "e15_C_per_m2": {"r²SCAN+rVV10": -0.38, "r²SCAN": -0.35, "PBEsol": -0.36, "LDA": -0.4, "HSE06": -0.31}, "d33_pm_per_V": {"r²SCAN+rVV10": 14.5, "r²SCAN": 13.3, "PBEsol": 14.4, "LDA": 14.4, "HSE06": 11.4}, "d31_pm_per_V": {"r²SCAN+rVV10": -6.4, "r²SCAN": -5.8, "PBEsol": -6.3, "LDA": -6.4, "HSE06": -5.0}, "d15_pm_per_V": {"r²SCAN+rVV10": -8.4, "r²SCAN": -7.7, "PBEsol": -8.5, "LDA": -8.9, "HSE06": -6.6}, "d33f_pm_per_V": {"r²SCAN+rVV10": 7.69, "r²SCAN": 7.28, "PBEsol": 7.74, "LDA": 7.51, "HSE06": 6.65}, "e31f_C_per_m2": {"r²SCAN+rVV10": -1.29, "r²SCAN": -1.18, "PBEsol": -1.22, "LDA": -1.33, "HSE06": -1.04}, "thickness_coupling_kt2_percent": {"r²SCAN+rVV10": 11.5, "r²SCAN": 10.2, "PBEsol": 10.3, "LDA": 11.3, "HSE06": 8.7}, "C33_GPa": {"r²SCAN+rVV10": 178, "r²SCAN": 177, "PBEsol": 169, "LDA": 186, "HSE06": 176}, "C11_GPa": {"r²SCAN+rVV10": 197, "r²SCAN": 194, "PBEsol": 186, "LDA": 203, "HSE06": 193}, "C12_GPa": {"r²SCAN+rVV10": 109, "r²SCAN": 104, "PBEsol": 101, "LDA": 114, "HSE06": 97}, "C13_GPa": {"r²SCAN+rVV10": 96, "r²SCAN": 91, "PBEsol": 89, "LDA": 101, "HSE06": 84}, "C44_GPa": {"r²SCAN+rVV10": 45, "r²SCAN": 46, "PBEsol": 43, "LDA": 45, "HSE06": 48}, "sound_speed_along_c_km_per_s": {"r²SCAN+rVV10": 6.42, "r²SCAN": 6.39, "PBEsol": 6.25, "LDA": 6.45, "HSE06": 6.35}, "gap_eV": {"r²SCAN+rVV10": 2.72, "r²SCAN": 2.71, "PBEsol": 2.24, "LDA": 2.4, "HSE06": 3.22}, "lattice_constants_A": {"r²SCAN+rVV10": [3.209, 5.093], "r²SCAN": [3.217, 5.111], "PBEsol": [3.215, 5.109], "LDA": [3.174, 5.047], "HSE06": [3.23, 5.133]}, "what_explains_them_in_r²SCAN+rVV10": {"c_over_a": 1.587, "mean_u": 0.3864, "least_and_most_buckling_of_a_column_A": [0.56, 0.73], "volume_per_cation_site_A3": 22.7, "density_g_per_cm3": 4.878, "by_element": {"Zn": {"coordination": 3.6, "bond_A": 1.976, "bader_charge_e": 1.15, "born_charge_11_33_e": [1.92, 2.0], "shift_against_O_pm_per_MV_per_cm": 0.33, "shift_against_O_pm_per_percent_of_strain": 1.16}, "Mg": {"coordination": 4.0, "bond_A": 1.956, "bader_charge_e": 1.73, "born_charge_11_33_e": [1.94, 1.99], "shift_against_O_pm_per_MV_per_cm": 0.28, "shift_against_O_pm_per_percent_of_strain": 1.63}, "O": {"coordination": 4.0, "bond_A": 1.968, "bader_charge_e": -1.44, "born_charge_11_33_e": [-2.05, -2.13]}}, "vacancies'_and_guest_anions'_sites": [{"what": "anion vacancy", "bonded_sites": ["Zn", "Zn", "Zn", "Zn"], "nearest_vacancy_A": 4.5}, {"what": "anion vacancy", "bonded_sites": ["Zn", "Zn", "Zn", "Zn"], "nearest_vacancy_A": 4.5}, {"what": "anion vacancy", "bonded_sites": ["Zn", "Zn", "Zn", "Zn"], "nearest_vacancy_A": 4.5}], "effective_polar_frequency_11_33_per_cm": [424, 395], "ions'_part_of_the_permittivity_33": {"linear": 5.09, "between fields of ±1 MV/cm": 5.09}, "with_the_ions_clamped": {"e33_C_per_m2": -0.48, "C33_GPa": 287}, "ions'_part_of_e33_C_per_m2": {"linear": 1.85, "between strains of ±0.5%": 1.85}}}}, "changes": {"from": "ZnO with Mg on 33.3% of the cation sites, stress-free", "the wurtzite phase's static permittivity along c": {"r²SCAN+rVV10": 0.94, "r²SCAN": 0.99, "PBEsol": 0.92, "LDA": 0.83, "HSE06": 1.19, "methods_agree_on_the_sign": "yes"}, "the wurtzite phase's e33, in C/m²": {"r²SCAN+rVV10": -0.08, "r²SCAN": -0.1, "PBEsol": -0.07, "LDA": -0.05, "HSE06": -0.14, "methods_agree_on_the_sign": "yes"}, "the wurtzite phase's d33 with its plane clamped, in pm/V": {"r²SCAN+rVV10": 0.34, "r²SCAN": 0.24, "PBEsol": 0.48, "LDA": 0.49, "HSE06": 0.0, "methods_agree_on_the_sign": "too close to tell"}, "the wurtzite phase's thickness coupling kt², in %": {"r²SCAN+rVV10": -1.3, "r²SCAN": -1.5, "PBEsol": -0.9, "LDA": -0.6, "HSE06": -2.2, "methods_agree_on_the_sign": "yes"}, "the wurtzite phase's C33, in GPa": {"r²SCAN+rVV10": -19, "r²SCAN": -20, "PBEsol": -21, "LDA": -20, "HSE06": -22, "methods_agree_on_the_sign": "yes"}}, "r²SCAN+rVV10_structure_of_the_wurtzite_phase": {"cell_A": [[9.626, 0.0, 0.0], [0.0, 11.115, 0.0], [0.0, 0.0, 10.186]], "fractional_positions": {"Zn": "0.9999 0.0004 0.0280; 0.1663 0.2450 0.9972; 0.9994 0.1401 0.2457; 0.9992 0.0007 0.5300; 0.1618 0.2485 0.4979; 0.9991 0.1438 0.7435; 0.1677 0.4123 0.7500; 0.9973 0.6663 0.2486; 0.1430 0.9286 0.2465; 0.9967 0.4960 0.4999; 0.9999 0.6683 0.7490; 0.1451 0.9282 0.7462; 0.3328 0.1661 0.2529; 0.5021 0.4175 0.2524; 0.5221 0.2392 0.4929; 0.3355 0.5009 0.0012; 0.4992 0.7517 0.9985; 0.5012 0.9188 0.2496; 0.5012 0.7526 0.4991; 0.5022 0.9181 0.7475; 0.8341 0.2446 0.0030; 0.6676 0.1645 0.2767; 0.6687 0.0200 0.4920; 0.8153 0.2360 0.4907; 0.6678 0.1666 0.7522; 0.8353 0.4091 0.7484; 0.6663 0.4995 0.9987; 0.8547 0.9288 0.2466; 0.6708 0.5004 0.4999; 0.8309 0.7567 0.4997; 0.6705 0.6700 0.7496; 0.8555 0.9322 0.7450", "Mg": "0.1638 0.4119 0.2467; 0.9993 0.4996 0.9967; 0.1634 0.7538 0.9993; 0.1619 0.7528 0.4977; 0.3304 0.0005 0.9980; 0.5009 0.2512 0.0036; 0.3307 0.9995 0.4984; 0.3340 0.1660 0.7461; 0.5014 0.4172 0.7456; 0.3312 0.6710 0.2499; 0.3331 0.4980 0.4980; 0.3301 0.6688 0.7489; 0.6702 0.0014 0.0014; 0.8340 0.4108 0.2482; 0.8361 0.7552 0.9954; 0.6700 0.6708 0.2467", "O": "0.1599 0.2424 0.1926; 0.9951 0.1595 0.4401; 0.1658 0.4153 0.4388; 0.1610 0.2436 0.6924; 0.9992 0.1590 0.9384; 0.1672 0.4147 0.9447; 0.9983 0.4983 0.1893; 0.1636 0.7571 0.1931; 0.9959 0.6655 0.4428; 0.1585 0.9213 0.4410; 0.0004 0.4996 0.6938; 0.1647 0.7575 0.6911; 0.9999 0.6666 0.9425; 0.1596 0.9210 0.9409; 0.3267 0.9979 0.1924; 0.5048 0.2473 0.1964; 0.3381 0.1682 0.4464; 0.5027 0.4120 0.4464; 0.3275 0.9978 0.6917; 0.5021 0.2492 0.6874; 0.3371 0.1669 0.9391; 0.5000 0.4159 0.9387; 0.3317 0.5007 0.1962; 0.5000 0.7510 0.1925; 0.3307 0.6679 0.4430; 0.5038 0.9226 0.4437; 0.3327 0.5008 0.6905; 0.4999 0.7495 0.6925; 0.3299 0.6690 0.9420; 0.5014 0.9203 0.9425; 0.6729 0.0025 0.1951; 0.8352 0.2404 0.1974; 0.8318 0.4073 0.4406; 0.6733 0.9999 0.6870; 0.8380 0.2422 0.6852; 0.6648 0.1668 0.9429; 0.8339 0.4121 0.9429; 0.6699 0.5011 0.1930; 0.8352 0.7594 0.1890; 0.6680 0.6677 0.4392; 0.8363 0.9256 0.4409; 0.6709 0.5010 0.6932; 0.8358 0.7603 0.6941; 0.6691 0.6686 0.9441; 0.8394 0.9230 0.9395"}}, "run_times": ["one phase's search with PET-MAD, and its r²SCAN+rVV10 relaxations in our DFT code (96 atoms): 125 s on 4 vCPUs (AMD EPYC).", "one phase's search with PET-MAD, and its r²SCAN+rVV10 relaxations in our DFT code (96 atoms): 111 s on 8 vCPUs (AMD EPYC).", "r²SCAN+rVV10 single points in our DFT code with a vacancy on each distinct site, and relaxations with steps from PET-MAD, 3 runs (93 to 95 atoms): 1,029 to 2,655 s each on 8 vCPUs (AMD EPYC, AMD EPYC 9755, Intel Xeon).", "r²SCAN+rVV10 relaxations and responses to fields and strains, for 1 phase, in our DFT code (93 atoms): 4,671 s on 16 vCPUs (Intel Xeon).", "the phases relaxed again in r²SCAN, in our DFT code, with steps from PET-MAD (93 atoms): 83 s on 8 vCPUs (Intel Xeon).", "r²SCAN relaxations and responses to fields and strains, for 1 phase, in our DFT code (93 atoms): 1,820 s on 16 vCPUs (AMD EPYC).", "the phases relaxed again in PBEsol, in our DFT code, with steps from PET-MAD (93 atoms): 40 s on 8 vCPUs (AMD EPYC).", "PBEsol relaxations and responses to fields and strains, for 1 phase, in our DFT code (93 atoms): 2,447 s on 16 vCPUs (Intel Xeon).", "the phases relaxed again in LDA, in our DFT code, with steps from PET-MAD (93 atoms): 37 s on 8 vCPUs (AMD EPYC).", "LDA relaxations and responses to fields and strains, for 1 phase, in our DFT code (93 atoms): 883 s on 16 vCPUs (AMD EPYC).", "HSE06 relaxations and responses to fields and strains, for 1 phase, in our DFT code (93 atoms): 8,293 s on 16 vCPUs (Intel Xeon)."]}